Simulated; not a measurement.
{"formula": "CdSnP2", "space_group": "I-42d", "property": "relaxed structure and ground state", "method": {"name": "B3LYP", "program": "dft", "in_general": "The crystal is relaxed with density functional theory in a plane-wave PAW code, using B3LYP, a hybrid functional that was fitted to molecules, with a fifth of exact exchange, with spin. DFT starts from a learned potential's guess (PET-MAD or PET-OMat) where that lies near the starting structure, and from the starting structure too where the guess goes far. A few collinear magnetic orders are tried wherever a moment survives, and the relaxation keeps the starting symmetry unless such an order lowers it. All this is at 0 K, for perfectly ordered crystals, without zero-point energy, spin–orbit coupling, a Hubbard U or long-range dispersion forces. Here r²SCAN relaxes each crystal first and searches its magnetic orders. B3LYP then relaxes it again on a coarser k-mesh, and its energy is corrected to the usual mesh by the change that r²SCAN shows between the two. In HSE06, where we tested it, that leaves an error of about 2 meV per atom in an insulator, and up to 20 in a metal. Where both functionals give a crystal no moments and a gap of over 0.15 eV, and r²SCAN shows that the coarser mesh displaces its structure, that is corrected in the same way."}, "structure": {"cell": {"a": 6.022, "c": 11.783}, "sites": [["Cd", "4a", 0, 0, 0], ["Sn", "4b", 0, 0, 0.5], ["P", "8d", 0.2594, 0.25, 0.125]], "relaxed_in": "B3LYP", "starting_structure": "a calculated one from the Materials Project", "before_relaxation": {"space_group": "I-42d", "cell": {"a": 5.931, "c": 11.618}, "sites": [["Cd", "4a", 0, 0, 0], ["Sn", "4b", 0, 0, 0.5], ["P", "8d", 0.2582, 0.25, 0.125]]}}, "values": {"volume_Å3_per_atom": 26.71, "density_g_per_cm3": 4.55, "formation_energy_eV_per_atom": -0.189, "band_gap_eV": 1.09, "least_direct_gap_eV": 1.09, "magnetic_order": "none"}, "notes_on_the_results": {"notes": ["Relaxed CdSnP₂: space group I-42d, 8 atoms in the primitive cell, 26.71 Å³ per atom, 4.55 g/cm³", "Neighbours: Cd has 4 P at 2.62 Å [CdP₄ tetrahedron]. Sn has 4 P at 2.56 Å [SnP₄ tetrahedron]. P has 2 Sn at 2.56 Å and 2 Cd at 2.62 Å.", "Formation energy: −0.189 eV per atom, from hcp Cd (space group P6_3/mmc), grey Sn (space group Fd-3m) and black P (space group Cmce; measured enthalpies usually start from red P or else from white P, which lies higher).", "Magnetism: no moments.", "r²SCAN had relaxed the crystal to 25.52 Å³ per atom.", "Band gap (B3LYP): 1.09 eV, direct, at Γ. On this structure r²SCAN's gap is 0.57 eV, and direct."]}, "run_times": {"this_calculation": ["r²SCAN single point, 5 runs (8 atoms): from 5 s (75 k-points) to 19 s (75 k-points, spin-polarised) on 4 vCPUs (AMD EPYC), summing to 50 s.", "r²SCAN relaxation (8 atoms, 5×5×5 k-mesh, 4 steps): 35 s on 4 vCPUs (Intel Xeon).", "B3LYP relaxation (8 atoms, 75 k-points, 4 steps): 1.7 min on 16 vCPUs (AMD EPYC).", "r²SCAN single point with band energies, 2 runs (8 atoms, 5×5×5 k-mesh): 7 s (bands at 3 k-points) and 19 s (bands at 70 k-points) on 4 vCPUs (AMD EPYC).", "B3LYP single point (8 atoms, 75 k-points): 27 s on 16 vCPUs (AMD EPYC).", "Together these used 42 vCPU-minutes."]}}